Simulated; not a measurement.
{"formula": "Ag2ZrF6", "space_group": "P2_1/c", "property": "relaxed structure and formation energy", "method": {"name": "r²SCAN", "program": "dft", "known_error": "On oxides and halides in our tests, it missed measured formation enthalpies by 0.07 eV per atom and volumes by 1% on average. Its competing phases and elements may have used any of our builds. Put on one zero, their energies agreed within 0.13 meV per atom in nine of ten, but about one magnetic run in fifty ended in another state."}, "notes": ["A learned potential took the relaxation's first steps, and DFT finished it. No distortion of lower symmetry was looked for, except any that an order of spins or orbitals brings, so the crystal may be unstable against one.", "The hull is built from a list of measured and predicted phases of these elements, in the same method. Most of those were relaxed by a learned potential and then loosely by DFT, which in a few left the potential's cell as it was.", "In our tests the cohesive energies of 22 transition metals missed by 0.4 eV per atom on average, and a compound carries its elements' errors in proportion.", "A label such as F1 counts that element's sites, in the structure's order.", "The formation energy is relative to fcc Ag, ω-Zr (lower in r²SCAN than its usual form) and F₂ molecules.", "r²SCAN puts Cu's and Ag's filled d levels too high, so such a compound's gap is typically 1 to 2 eV too narrow, and can close."], "values": {"formation_energy_eV_per_atom": -2.716, "energy_above_hull_meV_per_atom": 80, "cohesive_energy_eV_per_atom": 4.57, "band_gap_eV": 2.96, "gap_is_direct": false, "least_direct_gap_eV": 3.0, "density_g_per_cm3": 4.59, "volume_Å3_per_atom": 16.94, "magnetic_order": "none", "dimensions_of_bonding": 3, "is_polar": false, "nearest_neighbours_Å": {"Zr–F": 2.01, "Ag–F": 2.38}, "neighbours": {"Ag": "7 F at 2.38 to 2.73 Å", "Zr": "6 F (2 at 2.01 and 4 at 2.02 Å) [ZrF₆ octahedron, angles 86 to 94°]", "F1": "1 Zr at 2.01 Å and 2 Ag at 2.46 and 2.49 Å", "F2": "1 Zr at 2.02 Å and 2 Ag at 2.38 and 2.51 Å", "F3": "1 Zr at 2.02 Å and 3 Ag (1 at 2.56, 1 at 2.66 and 1 at 2.73 Å)"}, "shortest_distances_of_other_pairs_Å": {"Ag–Zr": 3.52, "Ag–Ag": 3.79}, "lowest_mixture_of_other_formulas": [{"formula": "Ag7Zr6F31", "space_group": "R-3", "share_of_atoms": 0.815, "formation_energy_eV_per_atom": -3.162, "structure_is_from": "the Materials Project"}, {"formula": "AgF", "space_group": "P6_3/mmc", "share_of_atoms": 0.185, "formation_energy_eV_per_atom": -1.159, "structure_is_from": "our own calculations"}], "energy_above_that_mixture_meV_per_atom": 75}, "structure": {"cell": {"a": 5.923, "b": 6.027, "c": 9.687, "beta": 118.16}, "sites": [["Ag", "4e", 0.3236, 0.0721, 0.7697], ["Zr", "2a", 0, 0, 0], ["F", "4e", 0.0371, 0.106, 0.2069], ["F", "4e", 0.2445, 0.7531, 0.6079], ["F", "4e", 0.3136, 0.1794, 0.0401]], "relaxed_in": "r²SCAN", "before_relaxation": {"source": "a calculated one from the Alexandria database", "space_group": "P2_1/c", "cell": {"a": 5.958, "b": 6.289, "c": 10.021, "beta": 119.42}, "sites": [["Ag", "4e", 0.3069, 0.066, 0.7602], ["Zr", "2a", 0, 0, 0], ["F", "4e", 0.036, 0.1086, 0.2024], ["F", "4e", 0.2497, 0.7449, 0.6126], ["F", "4e", 0.3159, 0.1771, 0.0427]]}}, "notes_on_the_results": {"notes": ["Through its 7 F, Ag shares edges with 3 Ag and 3 Zr, and corners with 4 Ag and 1 Zr. Through its 6 F, Zr shares edges with 6 Ag, and corners with 2 Ag.", "The crystal lies 80 meV per atom above another structure of this formula, one built by analogy with a form of K₂ZrF₆, in space group C2/c. That structure has a formation energy of −2.796 eV per atom and 13.0 Å³ per atom, and is listed with 18 atoms in its primitive cell. On its own mesh of k-points, that structure's gap is 2.8 eV in r²SCAN.", "The AgF in the mixture lies 20 meV per atom below a measured form, which is in space group Fm-3m (COD 9008598).", "No moments survive from a start with parallel spins.", "The band gap is indirect, from a point near k = (0.33, 0, −0.33) to Γ. The least direct gap lies at Γ. Here k is in the reciprocal axes of the conventional cell."]}, "run_times": {"relaxation_and_ground_state": ["The learned potential PET-MAD, first guess at the structure, which DFT may not use (18 atoms): 12 s on 4 vCPUs (Intel Xeon).", "r²SCAN single point (18 atoms, 36 k-points, spin-polarised): 20 s on 4 vCPUs (AMD EPYC).", "r²SCAN single point (18 atoms, 120 k-points): 6 s on 16 vCPUs (AMD EPYC).", "r²SCAN relaxation (18 atoms, 36 k-points, 7 steps): 11 s on 16 vCPUs (AMD EPYC).", "r²SCAN single point with band energies (18 atoms, 36 k-points, bands at 92 k-points): 10 s on 16 vCPUs (AMD EPYC).", "r²SCAN single point with band energies (18 atoms, 36 k-points, bands at 16 k-points): 13 s on 4 vCPUs (AMD EPYC).", "Together these used 10 vCPU-minutes."]}}